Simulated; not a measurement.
{"formula": "MnO", "space_group": "Fm-3m", "property": "sound speeds, the Debye temperature, and rough estimates of the thermal conductivity", "method": {"name": "Christoffel's equation for sound, starting from the crystal as relaxed in BEEF-vdW", "program": "VASP 6.6.1", "run_in": "BEEF-vdW", "by_quantity": ["Debye temperature, longitudinal speed of sound, transverse speed of sound: BEEF-vdW, from the elastic constants"], "in_general": "The elastic constants, from strained cells in the ground state's own method, give the speeds and the Debye temperature. Cahill's model gives the conductivity of a glass, and Slack's formula a rough one for the crystal, with no scattering calculated and the anharmonicity guessed from Poisson's ratio. In our test on 51 measured crystals, with r²SCAN's elastic constants, Slack's was typically off by a factor of 2.6, either way. The ground state's own program gives the stresses. Our own scripts fit the elastic constants to them, and apply the published formulas."}, "values": {"longitudinal_sound_speed_of_a_polycrystal_in_km/s": 6.22, "shear_sound_speed_of_a_polycrystal_in_km/s": 3.01, "Debye_mean_of_the_sound_speeds_in_km/s": 3.35, "highest_sound_speed_in_any_direction_in_km/s": 6.57, "lowest_sound_speed_in_any_direction_in_km/s": 2.38, "acoustic_impedance_of_a_polycrystal_in_MRayl": 32.5, "Debye_temperature_from_the_elastic_constants_in_K": 445, "least_lattice_thermal_conductivity_at_300_K_by_Cahill's_model_in_W/(m_K)": 1.13, "lattice_thermal_conductivity_at_300_K_by_Slack's_formula_in_W/(m_K)": 9.9}, "structure": {"cell": {"a": 4.484}, "sites": [["Mn", "4a", 0, 0, 0], ["O", "4b", 0.5, 0.5, 0.5]], "relaxed_in": "BEEF-vdW", "starting_structure": "a measured one from the Crystallography Open Database"}, "notes_on_the_results": {"notes": ["Sound, from the elastic constants by VASP's BEEF-vdW: in a polycrystal 6.22 km/s lengthwise and 3.01 in shear, from a bulk modulus of 139 GPa, a shear modulus of 47.2 GPa and a density of 5.23 g/cm³. Its acoustic impedance is 32.5 MRayl.", "The three waves' speeds in km/s are 5.84, 3.52 and 3.52 along a. Over all directions they range from 2.38 to 6.57.", "Debye temperature: 445 K, from a mean speed of 3.35 km/s, which is over the single crystal's directions and weights the slowest waves most.", "Cahill's model gives 1.13 W/(m K) at 300 K for the conductivity that its lattice would have as a glass, which is roughly the least that it could have.", "Slack's formula gives 9.9 W/(m K) at 300 K, for 2 atoms in the primitive cell and a Grüneisen parameter of 2.11, which is only guessed from Poisson's ratio, 0.35. No scattering of phonons was calculated."]}, "run_times": {"this_calculation": ["The learned potential PET-OMat, finite-difference Hessian to precondition DFT's relaxation, 5 runs (4 atoms): 1 s each on 4 vCPUs (AMD EPYC), summing to 5 s.", "VASP, BEEF-vdW relaxation in a fixed cell for the elastic constants, 5 runs (4 atoms, 500 k-points, spin-polarised, 1 step): 57 s to 2.6 min each on 16 vCPUs, summing to 8.1 min.", "Together these used 2.2 vCPU-hours."]}}